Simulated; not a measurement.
{"formula": "CdTe", "space_group": "F-43m", "property": "second-order optical susceptibility", "method": {"name": "r²SCAN perturbation theory to third order, for the electrons at low frequency with the ions held, on the structure from r²SCAN+rVV10", "program": "The DFT code, with our own scripts for the figures over directions", "known_error": "In our tests on CdTe, ZnGeP₂, GaAs and ZnO, whose gaps in r²SCAN are under 1.5 eV, the largest entries were 1.2, 1.2, 1.35 and 3.2 times those measured with infrared light (ZnO's by Zu et al., arXiv:2304.14532), and a smaller entry was far rougher."}, "notes": ["The response has local fields but no excitons, and keeps r²SCAN's own gap, which is about 1.2 eV on its k-mesh, though a mesh can miss the band edges.", "d is half of χ⁽²⁾, in Voigt's notation with x, y and z along a, b and c. Symmetry, and Kleinman's at low frequency, gives the entries that aren't listed, and all change sign in the inverted crystal.", "A powder's d is Kurtz and Perry's root mean square over orientations, which ignores phase matching. The largest d is a size, without its sign.", "A direction in square brackets is a lattice vector's.", "The values leave out spin–orbit coupling.", "The remaining notes are on the crystal's structure and ground state.", "Without spin–orbit coupling, a narrow gap in r²SCAN+rVV10 of a compound of Sb, Te, Hg or Tl can be too wide as well as too narrow.", "With spin–orbit coupling a gap in r²SCAN+rVV10 is usually too narrow, so it needn't be nearer the real one than the gap without."], "values": {"powder_d_pm_per_V": 58.8, "largest_d_with_pump_and_harmonic_polarised_alike_pm_per_V": 80.3, "light_polarised_for_that_d": "along [111]", "d_pm_per_V": {"d14": 69.5}, "refractive_index": 2.736, "miller_ratio_pm_per_V": 0.215}, "measured": ["Measured: refractive index 2.6 (approximate).", "Measured: refractive index 2.7 (mid-IR optics).", "Measured: refractive index 2.75 (zincblende, at 1400 nm, 300 K)."], "structure": {"cell": {"a": 6.52}, "sites": [["Cd", "4a", 0, 0, 0], ["Te", "4c", 0.25, 0.25, 0.25]], "relaxed_in": "r²SCAN+rVV10", "starting_structure": "a measured one from the Crystallography Open Database"}, "ground_state": {"method": "r²SCAN+rVV10", "program": "dft", "energy_above_hull_meV_per_atom": 0, "magnetic_order": "none"}, "notes_on_the_results": {"notes": ["Miller's ratio is the powder's d over the cube of the mean linear susceptibility. The run bounds its own numerical error at 0.12 pm/V in an entry of d."]}, "run_times": {"this_property": ["r²SCAN DFPT Raman tensors and χ⁽²⁾ with their ground state (2 atoms, 5×5×5 k-mesh, 8×8×8 k-mesh for the field's response in a reduced basis): 65 s on 16 vCPUs (Intel Xeon)."]}}